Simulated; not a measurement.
{"formula": "HfTaGa6", "space_group": "P4/mmm", "property": "Bader charges", "method": {"name": "r²SCAN, with Bader's analysis of the density", "program": "our DFT code", "known_error": "In our tests on over 100 crystals, our DFT code's and VASP's mean charges of an element differed by 0.01 e in the median, and by about 0.3 e at most, in perchlorates, where our DFT code's match a calculation with all the electrons."}, "notes": ["Sites are numbered by element in the order of the structure's list, and are given only where an element's atoms differ by 0.05 e or more.", "A Bader charge is not an oxidation state: in a salt it's usually smaller, and in an alloy it also counts how the atoms share the space.", "Our own script averages the atoms' charges, and gives any maximum of the density on a bond between two like atoms of a non-metal or metalloid to those atoms.", "Electrons between the atoms, as in an electride, count as an atom's unless the density has a maximum there.", "The values leave out spin–orbit coupling."], "values": {"mean_charges_e": {"Hf": 1.27, "Ta": 0.71, "Ga": -0.33}, "charges_of_unlike_sites_e": {"Ga1": -0.31, "Ga2": -0.53, "Ga3": -0.28}, "mean_basin_volumes_Å3": {"Hf": 14.6, "Ta": 16.5, "Ga": 16.3}}, "structure": {"cell": {"a": 3.815, "c": 8.868}, "sites": [["Hf", "1a", 0, 0, 0], ["Ta", "1d", 0.5, 0.5, 0.5], ["Ga", "1b", 0, 0, 0.5], ["Ga", "1c", 0.5, 0.5, 0], ["Ga", "4i", 0, 0.5, 0.2544]], "relaxed_in": "r²SCAN", "starting_structure": "a calculated one, made by putting other elements into a structure from the Materials Project or the Crystallography Open Database and relaxing it with the learned potential PET-OMat"}, "ground_state": {"method": "r²SCAN", "program": "our DFT code", "energy_above_hull_meV_per_atom": 0, "magnetic_order": "none"}, "run_times": {"this_property": ["Our DFT code, r²SCAN single point with Bader charges (8 atoms, 648 k-points): 23 s on 4 vCPUs (AMD EPYC)."]}}